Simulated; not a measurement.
{"conductor": "NiAl (CsCl type)", "boundary": "Σ9 (221)[1-10] symmetric tilt boundary", "disorientation_deg": 38.9, "guest": "Si in place of Al", "series": ["The resistance that guests add to the Σ9 (221)[1-10] symmetric tilt boundary of NiAl (CsCl type)", "The resistance that Si adds to conductors' grain boundaries"], "method": "Landauer transmission at zero bias between two semi-infinite perfect crystals, from plane-wave PAW DFT in our DFT code, in r²SCAN, PBEsol and LAK (the meta-GGA of Lebeda, Aschebrock and Kümmel), all on one structure. The junction's potential comes from a slab of 103 atoms, with about 15 Å or more of each crystal, k-points that span 38 Å or more, a Gaussian smearing of 0.1 eV and no search for lower electronic states. Each crystal's potential comes from a bulk run of its own. The plane waves fade out smoothly around 480 eV in r²SCAN, 360 eV in PBEsol and 570 eV in LAK. The conductance per area, G, is averaged over the electrons' energies at 300 K, with the atoms at rest, and is summed over 775 inequivalent k-points in r²SCAN, which the program refined. With G₁ and G₂ the perfect crystals' ballistic conductances, the specific resistance is 1/G − (1/G₁ + 1/G₂)/2, a formula that takes the arriving electrons' directions to be randomised. 1 fΩ m² is 10⁻¹⁵ Ω m². Those sizes and methods are of the cell with 4.06 guests per nm². The clean boundary has the same cutoffs, in its own repeat.", "structure_found_by": "The clean boundary is flat, ordered and at 0 K. 5,180 trials on interatomic potentials, ranked by the learned potential PET-MAD, proposed its forms, at the crystal's own composition. r²SCAN relaxed the best in a periodic bicrystal, whose boundaries are about 14 Å apart, and this is the lowest that ended soundly, or the simplest that ties with it. It was then set between two perfect crystals at r²SCAN's lattice, which were held at the offset of that bicrystal's grains, and r²SCAN relaxed the 20 Å between them again, in a slab with about 7 Å or more of each. At 1.35 guests per nm², a learned potential proposed the guest's sites, r²SCAN relaxed 6 of them, and the lowest sound one was taken. Each denser cell starts from that site in a smaller repeat, with no new search, so it needn't be the lowest form at its coverage, and whether it would form wasn't calculated. Every cell was relaxed as a bicrystal with guests at one of its two boundaries, whose grains could part and slide, and then between perfect crystals as the clean one was. The guests are an ordered array, and not a random one. The dilute guest had no moment over 0.1 μB, so no cell has spin.", "tests": "On 15 ordered grain boundaries in 11 conductors, 25 Å of each crystal in the slab changed the resistance by at most 0.5%. Relaxing a region about 10 Å thicker around each of those boundaries changed its resistance by at most 2%. As a second code, SIESTA with TBtrans repeated 200 of our smaller ordered boundaries in PBEsol, on the same structures and by the same formula. Of those, 95 had a guest, and 183 were drawn at random. It gave no result on 2 more. Our DFT code's whole resistance differed from SIESTA's by a median 1.3%, and by at most 20%. In seven null tests, in which the guest was the host's own atom in a shaken supercell, the resistance came within 1.5% of the clean boundary's, and our margin for a real change is twice that. Without the refined run, what the guests add in the main method moved by a median 0.2% of the clean boundary's resistance, and by at most 3%, in 51 cells of 19 cases. A null test at copper's coherent twin was then 3.6% off, so without that run the margin is 7% at a boundary that reflects under a tenth.", "lab_check": "We found no usable measurement of what a known amount of an impurity adds to a boundary's resistance. On elemental metals' clean boundaries this method missed its lab check, as in earlier studies, since real polycrystals resisted up to several times as much.", "doubts": ["Some of these results are doubtful; see the notes after them."], "the_dilute_site": {"about": "In r²SCAN, PBEsol and RPBE, on r²SCAN's structures, scaled to each method's lattice, at a fixed length and at 0 K. A negative energy favours the boundary over the guest's lowest such site in the bulk. In 20 tests, twice the area moved such an energy by about 0.04 eV on average (3 to 6% of the mean size), and by 0.2 eV at most. The lab check above isn't of these energies.", "sort": "in place of Al", "distance_from_the_boundary's_plane_A": 0.2, "segregation_energy_eV": {"r²SCAN": -0.42, "PBEsol": -0.38, "RPBE": -0.4}}, "by_coverage": [{"guests_per_nm2": 1.35, "guests'_spacing_along_their_rows_and_between_those_A": [8.6, 8.6], "doubts": ["Some of these results are doubtful; see the notes after them."], "results": {"r²SCAN": {"specific_resistance_fOhm_m2": 1.06, "conductance_per_fOhm_m2": 0.4991, "perfect_crystal's_ballistic_conductance_per_fOhm_m2": 1.06, "percent_of_channels_reflected": 52.9, "program's_estimate_of_the_k_sum's_error_in_the_conductance_percent": 0.6}, "PBEsol": {"specific_resistance_fOhm_m2": 1.01, "conductance_per_fOhm_m2": 0.512, "perfect_crystal's_ballistic_conductance_per_fOhm_m2": 1.06, "percent_of_channels_reflected": 51.9, "program's_estimate_of_the_k_sum's_error_in_the_conductance_percent": 0.6}, "LAK": {"specific_resistance_fOhm_m2": 1.12, "conductance_per_fOhm_m2": 0.4849, "perfect_crystal's_ballistic_conductance_per_fOhm_m2": 1.06, "percent_of_channels_reflected": 54.2, "program's_estimate_of_the_k_sum's_error_in_the_conductance_percent": 0.9}}, "clean_boundary's_specific_resistance_fOhm_m2": {"r²SCAN": 1.11, "PBEsol": 1.06, "LAK": 1.18}, "added_resistance_fOhm_m2": {"r²SCAN": -0.05, "PBEsol": -0.05, "LAK": -0.06}, "added_as_percent_of_the_clean": {"r²SCAN": -5, "PBEsol": -5, "LAK": -5}, "agreement": "All 3 methods with a value have it lower the resistance, by 5%.", "in_r²SCAN": {"guest's_neighbours_within_1.25_times_its_shortest_bonds_A": {"Ni": [2.26, 2.29, 2.29, 2.35, 2.5, 2.5], "Al": [2.6, 2.76, 2.83, 2.83]}, "widening_over_the_clean_boundary_A": -0.02, "grains'_slide_from_the_start_A": 0.04, "largest_change_in_a_distance_under_3.5_A_from_the_start_A": 0.03, "guest's_Bader_charge_e": -0.09}, "notes_on_the_results": {"doubts": ["In r²SCAN and PBEsol and LAK this cell or the clean one lacks the second, refined self-consistent run, so their difference is less sure."]}}, {"guests_per_nm2": 4.06, "guests'_spacing_along_their_rows_and_between_those_A": [4.0, 6.1], "doubts": ["Some of these results are doubtful; see the notes after them."], "results": {"r²SCAN": {"specific_resistance_fOhm_m2": 1.02, "conductance_per_fOhm_m2": 0.5083, "perfect_crystal's_ballistic_conductance_per_fOhm_m2": 1.06, "percent_of_channels_reflected": 52.1, "program's_estimate_of_the_k_sum's_error_in_the_conductance_percent": 0.6}, "PBEsol": {"specific_resistance_fOhm_m2": 0.982, "conductance_per_fOhm_m2": 0.5203, "perfect_crystal's_ballistic_conductance_per_fOhm_m2": 1.06, "percent_of_channels_reflected": 51.1, "program's_estimate_of_the_k_sum's_error_in_the_conductance_percent": 0.7}, "LAK": {"specific_resistance_fOhm_m2": 1.07, "conductance_per_fOhm_m2": 0.4967, "perfect_crystal's_ballistic_conductance_per_fOhm_m2": 1.06, "percent_of_channels_reflected": 53.1, "program's_estimate_of_the_k_sum's_error_in_the_conductance_percent": 0.6}}, "clean_boundary's_specific_resistance_fOhm_m2": {"r²SCAN": 1.11, "PBEsol": 1.06, "LAK": 1.18}, "added_resistance_fOhm_m2": {"r²SCAN": -0.09, "PBEsol": -0.08, "LAK": -0.11}, "added_as_percent_of_the_clean": {"r²SCAN": -8, "PBEsol": -7, "LAK": -9}, "agreement": "All 3 methods with a value have it lower the resistance, by 7% to 9%.", "in_r²SCAN": {"guest's_neighbours_within_1.25_times_its_shortest_bonds_A": {"Ni": [2.24, 2.3, 2.33, 2.33, 2.53, 2.53], "Al": [2.59, 2.73, 2.83, 2.83]}, "widening_over_the_clean_boundary_A": -0.05, "grains'_slide_from_the_start_A": 0.24, "largest_change_in_a_distance_under_3.5_A_from_the_start_A": 0.13, "guest's_Bader_charge_e": -0.14}, "notes_on_the_results": {"doubts": ["In r²SCAN and PBEsol and LAK this cell or the clean one lacks the second, refined self-consistent run, so their difference is less sure."]}}], "the_boundary": {"about": "In r²SCAN, for the clean boundary in the periodic bicrystal. A bond joins unlike atoms within 3.1 Å. An atom is disturbed if its neighbours lie, as a root mean square, over a tenth of the shortest bond from their places in either grain.", "lattice_constants_A": [2.864, 2.864, 2.864], "energy_J_m2": 1.198, "excess_volume_A3_per_A2": 0.5, "repeat's_area_A2": 24.6, "the_boundary's_plane_is": "no mirror or glide plane", "disturbed_atoms_per_nm2": 61.0, "net_bonds_missing_per_nm2": 24.4, "shortest_distances_A": {"bicrystal": {"Al–Al": 2.65, "Al–Ni": 2.34, "Ni–Ni": 2.4}, "bulk": {"Al–Al": 2.86, "Al–Ni": 2.48, "Ni–Ni": 2.86}}}, "structure_at_4.06_guests_per_nm2": {"guest's_place_among_the_atoms_between_counted_from_0": 20, "repeat_in_the_plane_A": [[4.05, 0.0, 0.0], [2.025, 6.075, 0.0]], "lower_crystal": {"fills_the_heights_below_A": 3.801, "vectors_A": [[4.05, 0.0, 0.0], [-2.025, 6.075, 0.0], [0.0, -2.7, 0.9546]], "atoms_A": [["Ni", 2.025, 4.873, 4.517], ["Al", 2.025, 4.198, 6.904]]}, "atoms_between_A": [["Al", 2.025, 0.146, 4.035], ["Ni", 2.025, 4.874, 4.52], ["Al", 4.05, 3.523, 4.997], ["Ni", 2.025, 2.166, 5.464], ["Al", 4.05, 0.828, 5.959], ["Ni", 4.05, 5.56, 6.417], ["Al", 2.025, 4.199, 6.894], ["Ni", 4.05, 2.857, 7.39], ["Al", 2.025, 1.51, 7.856], ["Ni", 4.05, 0.14, 8.359], ["Al", 4.05, 4.869, 8.776], ["Ni", 2.025, 3.562, 9.295], ["Al", 4.05, 2.13, 9.779], ["Ni", 2.025, 0.752, 10.154], ["Al", 2.025, 5.611, 10.923], ["Ni", 4.05, 4.148, 11.072], ["Al", 2.025, 2.807, 11.588], ["Ni", 4.05, 1.801, 12.393], ["Ni", 2.025, 0.177, 12.528], ["Al", 4.05, 3.966, 13.543], ["Si", 2.025, 5.94, 13.636], ["Al", 2.025, 1.993, 14.147], ["Ni", 2.025, 4.218, 15.064], ["Ni", 4.05, 5.844, 15.142], ["Al", 4.05, 0.745, 16.077], ["Ni", 2.025, 2.117, 16.543], ["Al", 4.05, 3.582, 16.566], ["Ni", 2.025, 4.742, 17.458], ["Al", 2.025, 0.064, 17.815], ["Ni", 4.05, 1.514, 18.327], ["Al", 2.025, 2.807, 18.839], ["Ni", 4.05, 4.158, 19.254], ["Al", 2.025, 5.529, 19.744], ["Ni", 2.025, 0.796, 20.221], ["Al", 4.05, 2.143, 20.717], ["Ni", 2.025, 3.509, 21.193], ["Al", 4.05, 4.848, 21.65], ["Ni", 4.05, 0.11, 22.142], ["Al", 2.025, 1.468, 22.612], ["Ni", 4.05, 2.82, 23.087], ["Al", 2.025, 4.166, 23.576]], "upper_crystal": {"fills_the_heights_above_A": 23.807, "vectors_A": [[-4.05, 0.0, 0.0], [2.025, -6.075, 0.0], [0.0, 2.7, 0.9546]], "atoms_A": [["Ni", 4.05, 1.468, 18.318], ["Al", 4.05, 2.143, 20.705]]}}, "notes_on_the_results": {"doubts": ["Few or none of the search's random starts led straight to this form, so a lower one may well exist."]}, "run_times": ["r²SCAN relaxation between two leads, in our DFT code (70 atoms): 10 s on one H200.", "r²SCAN relaxation of a bicrystal and its third vector, in our DFT code, 2 runs (168 atoms): 56 to 202 s each on 32 vCPUs (AMD EPYC 9755).", "r²SCAN relaxation between two leads, in our DFT code, 2 runs (71 to 210 atoms): 101 to 350 s each on 32 vCPUs (AMD EPYC, Intel Xeon).", "r²SCAN transmission in our DFT code (306 atoms): 402 s on one H100.", "PBEsol transmission in our DFT code (306 atoms): 374 s on one H100.", "LAK transmission in our DFT code (306 atoms): 402 s on one H100.", "r²SCAN transmission in our DFT code, 2 runs (102 to 103 atoms): 524 to 1,423 s each on 32 vCPUs (AMD EPYC 9755).", "PBEsol transmission in our DFT code, 2 runs (102 to 103 atoms): 582 to 610 s each on 32 vCPUs (Intel Xeon).", "LAK transmission in our DFT code, 2 runs (102 to 103 atoms): 718 to 825 s each on 32 vCPUs (AMD EPYC, Intel Xeon).", "r²SCAN relaxation of a bicrystal and its third vector, in our DFT code, 2 runs (56 atoms): 34 to 91 s each on 16 vCPUs (Intel Xeon 6975P-C)."]}